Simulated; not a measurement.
{"formula": "Ba2AuAs", "space_group": "Fm-3m", "property": "band gap under pressure", "method": {"name": "r²SCAN+rVV10, from cells of slightly less and more volume with the shape and atoms relaxed, at 0 K", "program": "dft", "known_error": "In our tests of r²SCAN on nine mostly stiff crystals without moments, the gap's dE/d ln V was on average 1.0 eV from the measured one and its dE/dP 7 meV per GPa, though a soft crystal's error per GPa can be many times that."}, "notes": ["The slopes leave out spin–orbit coupling, which can change them."], "caution": "Some of these results are doubtful; see the notes after them.", "structure": {"cell": {"a": 7.918}, "sites": [["Ba", "8c", 0.25, 0.25, 0.25], ["Au", "4a", 0, 0, 0], ["As", "4b", 0.5, 0.5, 0.5]], "relaxed_in": "r²SCAN+rVV10", "starting_structure": "a calculated one from the Open Quantum Materials Database"}, "values": {"gap_slope_with_pressure_meV_per_GPa": -6.1, "gap_slope_with_log_volume_eV": 0.26, "least_direct_gap_slope_with_log_volume_eV": 0.48, "hydrostatic_bulk_modulus_GPa": 41.8}, "ground_state": {"method": "r²SCAN+rVV10", "program": "dft", "energy_above_hull_meV_per_atom": 16, "band_gap_eV": 0.8, "band_gap_with_spin_orbit_eV": 0.74, "magnetic_order": "none"}, "notes_on_the_results": {"notes": ["With 2% less and more volume (steps of 0.02 in ln V), and the shape and atoms relaxed, the pressure changes by +0.87 and −0.80 GPa, which is a bulk modulus of 41.8 GPa.", "The r²SCAN+rVV10 gap changes by −5 meV when squeezed and by +5 meV when stretched, so dE/d ln V is 0.26 eV and dE/dP is −6.1 meV per GPa.", "The least direct gap changes by −10 meV when squeezed and by +9 meV when stretched, so its dE/d ln V is 0.48 eV and its dE/dP is −11.4 meV per GPa.", "A slope of under 1 eV in the volume is within the method's error, so even its sign is unsure.", "The remaining notes are on the crystal's structure and ground state.", "At its size, the gap in r²SCAN+rVV10 is typically 20 to 40% too narrow, by our tests, and can be under half the real one."]}, "run_times": {"this_property": ["r²SCAN+rVV10 relaxation in a fixed cell, 3 runs (4 atoms, 7×7×7 k-mesh, 1 step): 5 to 6 s each on 4 vCPUs (AMD EPYC), summing to 17 s.", "r²SCAN+rVV10 single point with band energies, 3 runs (4 atoms, 4×4×4 k-mesh): from 5 s (bands at 24 k-points) to 7 s (bands at 26 k-points) on 4 vCPUs (AMD EPYC), summing to 19 s.", "Together these used 2.4 vCPU-minutes."]}}